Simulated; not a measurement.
{"formula": "Pb4MnSb3O13", "space_group": "Cm", "property": "effective masses", "method": {"name": "r²SCAN+U without spin–orbit coupling or phonons, as the bare bands' conductivity masses, averaged over each edge's carriers at 300 K", "program": "The DFT code and BoltzTraP2 26.3.1"}, "notes": ["A carrier's mass is the harmonic mean over directions.", "The distance to the next band is the least at one k-point, among the states within 0.1 eV of the edge.", "The masses are averaged over magnetic domains.", "Spin–orbit coupling on its heavy atoms can change the masses markedly.", "The moments are held in their order, which a real crystal may have lost at 300 K. Another order, even of nearly the same energy, can halve or double a heavy mass.", "These masses can depend strongly on the U, and with the same U two codes differed by a quarter in one of our tests. Real carriers in such a crystal may hop as small polarons, which are left out.", "The remaining notes are on the crystal's structure and ground state.", "In our tests on oxides, the gap in r²SCAN with a U missed measured ones by 0.5 eV on average, and was about as often too wide as too narrow.", "r²SCAN+U can choose the wrong magnetic order, or give one to a crystal that really has none."], "caution": "Some of these results are doubtful; see the notes after them.", "structure": {"cell": {"a": 12.683, "b": 7.422, "c": 7.551, "beta": 125.09}, "sites": [["Pb", "2a", 0, 0, 0], ["Pb", "2a", 0.0033, 0, 0.5004], ["Pb", "4b", 0.2442, 0.2488, 0.4922], ["Mn", "2a", 0.4983, 0, 0.9944], ["Sb", "2a", 0.4986, 0, 0.4999], ["Sb", "4b", 0.2489, 0.2509, 0.9982], ["O", "2a", 0.1764, 0, 0.9286], ["O", "2a", 0.4206, 0, 0.6549], ["O", "2a", 0.5795, 0, 0.3468], ["O", "2a", 0.8197, 0, 0.0647], ["O", "2a", 0.8767, 0, 0.6238], ["O", "4b", 0.1217, 0.3011, 0.6848], ["O", "4b", 0.1243, 0.3086, 0.0662], ["O", "4b", 0.3728, 0.1956, 0.9267], ["O", "4b", 0.3746, 0.2009, 0.3145]], "relaxed_in": "r²SCAN+U (U = 1.7 eV on Mn)", "starting_structure": "a guess, made by putting other elements into another crystal's structure, and relaxing or resizing it with learned potentials"}, "values": {"electron_mass_mₑ": 0.32, "electron_masses_by_direction_mₑ": {"at 2° from [10−1]": 0.3, "at 22° from the normal to the ab plane": 0.32, "along b": 0.34}, "electron_density_of_states_mass_mₑ": 0.31, "effective_density_of_conduction_states_at_300_K_per_cm3": 4.4e+18, "distance_to_the_next_conduction_band_of_its_spin_eV": 0.32, "hole_mass_mₑ": 4.9, "hole_masses_by_direction_mₑ": {"at 5° from the normal to the ab plane": 3.3, "along b": 4.5, "at 5° from a": 12}, "hole_density_of_states_mass_mₑ": 4.9, "effective_density_of_valence_states_at_300_K_per_cm3": 2.7e+20, "distance_to_the_next_valence_band_of_its_spin_eV": 0.58}, "ground_state": {"method": "r²SCAN+U", "program": "dft", "energy_above_hull_meV_per_atom": 0, "magnetic_order": "antiferromagnetic"}, "notes_on_the_results": {"notes": ["The gap of these bands, 0.96 eV, is well under HSE06's, 1.88, but HSE06 can overstate the gaps of such compounds, so either may be the nearer.", "The magnetic cell is twice as large as the crystal's primitive cell. That folds the bands, so the next band can be the same one, brought from another wavevector.", "The remaining notes are on the crystal's structure and ground state.", "The spins lie 7.3 Å or more apart and hardly couple, so they would be paramagnetic at all but the lowest temperatures."], "on_the_method": {"known_error": "We have no test on magnets or on bands as narrow as its holes', whose masses depend strongly on the functional and the U, and whose real carriers often hop as small polarons."}}, "run_times": {"this_property": ["r²SCAN+U single point with band energies, 6 runs (42 atoms, 64 k-points, spin-polarised): from 2.2 min (bands at 50 k-points) to 16 min (bands at 320 k-points) on 16 vCPUs (Intel Xeon), summing to 55 min.", "BoltzTraP2, band interpolation and Boltzmann transport (42 atoms, 6 bands, 709 irreducible k-points): 31 s on 4 vCPUs (AMD EPYC).", "Together these used 15 vCPU-hours."]}}